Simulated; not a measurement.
{"formula": "SbAsO3", "space_group": "P2_1/c", "property": "point defect", "of": {"defect": "Sb vacancy"}, "method": {"name": "r²SCAN+rVV10 supercell at one k-point, searched from several starting structures in PBEsol, corrected for its size, and set against HSE06's band edges", "program": "VASP 6.6.1, with our DFT code for the band edges and the permittivity, and pydefect 0.10.1 for the correction", "known_error": "This sort of defect wasn't checked systematically, but donors' levels deeper than 0.1 eV were 0.4 eV from measured ones on average, and anion vacancies' 0.6 eV; formation energies were 0.5 eV off for Schottky and Frenkel pairs, nearly all in halides, and a like calculation of neutral oxygen vacancies was 0.8 eV off."}, "notes": ["Charges from +1 to −3 were calculated, in a supercell of 80 atoms whose images lie 10.2 Å apart. There, at one mean-value k-point, away from Γ, VASP relaxed 35 defect structures with PBEsol, and then, with r²SCAN+rVV10, the best at each charge that the defect held. A relaxation stops, often at its first step in the second functional, once it is predicted to gain under 4 meV more in the first or 8 meV in the second, and that gain is counted. One that runs out of steps may have up to 50 meV left. The size correction (after Kumagai and Oba) uses a static permittivity of 7.3 to 11.3 by axis.", "At a charge of −1 or above, the vacancy's holes can bond the anions around it in many ways. So further starting structures brought those anions together, or moved one towards the empty site. The most promising new structures, if any, were also relaxed in r²SCAN+rVV10, and count where it finds them clearly lower. A still lower one isn't ruled out.", "The remaining notes are on the crystal's structure and ground state.", "The gap in r²SCAN+rVV10 is typically 20 to 30% too narrow, by our tests."], "caution": "Some of these results are doubtful; see the notes after them.", "structure": {"cell": {"a": 4.553, "b": 13, "c": 6.735, "beta": 127.26}, "sites": [["Sb", "4e", 0.1846, 0.1444, 0.1772], ["As", "4e", 0.2801, 0.094, 0.7442], ["O", "4e", 0.0162, 0.5935, 0.6658], ["O", "4e", 0.1369, 0.2102, 0.5687], ["O", "4e", 0.3452, 0.6396, 0.4526]], "relaxed_in": "r²SCAN+rVV10", "starting_structure": "a measured one from the Crystallography Open Database"}, "values": {"host_band_gap_eV": 4.5, "stable_charges": [1, -1, -3], "further_charges_may_be_stable": true, "transition_levels": [{"charges": "+1/-1", "above_valence_band_eV": 1.84, "below_conduction_band_eV": 2.65}, {"charges": "-1/-3", "above_valence_band_eV": 2.22, "below_conduction_band_eV": 2.28}], "formation_energy_with_fermi_level_at_valence_band_top_eV": {"+1": 2.24, "0": 4.84, "-1": 5.93, "-3": 10.37}, "formation_energy_with_fermi_level_in_mid_gap_eV": 3.62, "growth_for_these_energies": {"favours_the_defect": "most", "chemical_potentials_from_elements_at_0_K_eV": {"Sb": -0.68}, "in_equilibrium_with": ["solid As₂O₃ from the Materials Project", "solid SbO₂ from the Materials Project"]}, "opposite_growth": {"chemical_potentials_from_elements_at_0_K_eV": {"Sb": -0.29}, "in_equilibrium_with": ["elemental As", "solid Sb₂O₃ from the Materials Project"], "adds_to_formation_energy_eV": 0.39}}, "ground_state": {"method": "r²SCAN+rVV10", "program": "our DFT code", "energy_above_hull_meV_per_atom": 0, "magnetic_order": "none"}, "notes_on_the_results": {"notes": ["Aligned by the mean electrostatic potential, HSE06's valence-band top lies 0.44 eV below r²SCAN+rVV10's, and its conduction-band bottom 0.31 eV above r²SCAN+rVV10's, whose gap is 3.76 eV with the supercell's settings. These values leave out spin–orbit coupling, which narrows the ground state's gap by 0.03 eV. Unless it is said below, a deep level stays put while those edges move, so its depth changes by that edge's shift.", "The level (+1/−1) takes more than one electron at once (negative U), and there the charge 0 lies 0.76 eV higher. The level (−1/−3) takes more than one electron at once, but there the charge −2 lies 0.04 eV higher with its hole self-trapped (and its self-interaction taken out), so near that a negative U isn't shown.", "At a charge of −3, its 3 nearest O (at first 2.00 Å away) move about 0.4 Å outwards. At a charge of −1, one As atom nearby moves 2.6 Å towards the site, and then has 4 O at 1.70 to 1.77 Å. At a charge of +1, one As atom nearby moves 2.1 Å towards the site, and then has 5 O at 1.68 to 1.93 Å, while one other As atom moves 1.5 Å towards the site.", "The following capture's numbers are only for information, and aren't settled, since one of its two states is never stable. At a charge of −2 the defect can capture an electron from the conduction-band bottom, which frees 2.32 eV. The atoms then move, by 3.2 amu^½ Å in mass-weighted distance, and give 0.91 eV to phonons, so the emission peaks at 1.41 eV. Of that relaxation, 0.26 eV is the correction for the cell's size, mostly for the ions' polarisation beyond it. The motion and its forces are only those within the cell. By the forces that set off that motion, the phonons' mean energy is 66 meV, and so the Huang–Rhys factor is 14. That makes the band 0.58 eV wide at half its height in the cold, and 0.62 eV at 300 K. The two states' parabolas cross 0.55 eV up, which is the classical barrier to capture without light. Any error in HSE06's gap passes into these energies. This capture is at the level (−2/−3), 2.18 eV above the valence-band top and 2.32 eV below the conduction-band bottom. That isn't among the levels above, since the state at a charge of −2 misses being stable by 0.04 eV where it comes nearest. In that state the hole traps itself. 30% of its orbital is on one Sb, with 52% in all on three O nearby. The Sb's 4 bonds to O, of 1.97 to 2.26 Å, shorten by between 0.05 and 0.18 Å. The Sb moves 0.19 Å relative to those neighbours.", "With the Fermi level at the valence-band top, the formation energy is 8.19 eV at a charge of −2. By these runs that charge is never stable.", "O₂ is taken as no richer than at 1000 K and 1 bar, and all else is at 0 K. With the Fermi level less than 1.04 eV below the conduction-band bottom its energy is below zero, so it would form until it had pushed the Fermi level back.", "The size correction reaches 2.3 eV, so the energy at a charge of −3 is less sure. Only the nearest neighbours are listed, so longer bonds may be left out. HSE06 often makes so wide a gap too narrow, by a few tenths of an eV or, in the widest, by over 2 eV, so levels may lie further from one edge or both than is given, and one just inside the true gap may be missed. The edges' error also passes into the formation energies of charged states, and of those with a shallow or localised carrier."]}, "run_times": {"this_property": ["Our DFT code, r²SCAN single point (20 atoms, 30 k-points): 13 s on 4 vCPUs (AMD EPYC).", "Our DFT code, r²SCAN single point (20 atoms, 112 k-points): 9 s on 16 vCPUs (AMD EPYC).", "Our DFT code, r²SCAN single point with band energies, 2 runs (20 atoms, 30 k-points): 9 s (bands at 48 k-points) and 10 s (bands at 83 k-points) on 16 vCPUs (AMD EPYC).", "Our DFT code, r²SCAN single point with band energies, 2 runs (20 atoms): 17 s (30 k-points, bands at 20 k-points) and 18 s (72 k-points, bands at 4 k-points) on 4 vCPUs (AMD EPYC).", "Our DFT code, HSE06 single point with band energies (20 atoms, 16 k-points, bands at 3 k-points): 73 s on 16 vCPUs (AMD EPYC).", "Our DFT code, r²SCAN DFPT Γ-point phonons, permittivity and Born charges with their ground state (20 atoms, 30 k-points, further k-points of its own for the field's response): 62 s on 16 vCPUs (AMD EPYC).", "pydefect, finite-size charge corrections, 43 runs: 2 to 6 s each on 4 vCPUs (AMD EPYC), summing to 1.8 min.", "Its runs, timed or not, include those on the perfect crystal, and any on an element, but not those behind its hull of competing phases."]}}